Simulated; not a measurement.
{"formula": "MgGa2S4", "space_group": "I-42m", "property": "effective masses", "method": {"name": "r²SCAN without spin–orbit coupling or phonons, as the bare bands' conductivity masses, averaged over each edge's carriers at 300 K", "program": "The DFT code and BoltzTraP2 26.3.1", "known_error": "In our tests against HSE06 with spin–orbit coupling, r²SCAN's mean masses were 8% off for the electrons of 12 semiconductors and 13% off for the holes of nine, which were mostly too light."}, "notes": ["A carrier's mass is the harmonic mean over directions.", "The distance to the next band is the least at one k-point, among the states within 0.1 eV of the edge.", "Coordinates of k are in the reciprocal axes of the conventional cell.", "The remaining notes are on the crystal's structure and ground state.", "The gap in r²SCAN is typically 20 to 30% too narrow, by our tests."], "values": {"electron_mass_mₑ": 0.26, "electron_masses_by_direction_mₑ": {"in the ab plane": 0.24, "along c": 0.3}, "electron_density_of_states_mass_mₑ": 0.25, "effective_density_of_conduction_states_at_300_K_per_cm3": 3.2e+18, "conduction_bottom_at": "Γ", "distance_to_the_next_conduction_band_eV": 0.86, "hole_mass_mₑ": 1.2, "hole_masses_by_direction_mₑ": {"in the ab plane": 0.85, "along c": 4.8}, "hole_density_of_states_mass_mₑ": 7.1, "effective_density_of_valence_states_at_300_K_per_cm3": 4.7e+20, "valence_top_at": "near k = (0.29, 0.29, 0)", "distance_to_the_next_valence_band_eV": 0.0}, "structure": {"cell": {"a": 5.195, "c": 11.398}, "sites": [["Mg", "2a", 0, 0, 0], ["Ga", "4d", 0, 0.5, 0.25], ["S", "8i", 0.2357, 0.2357, 0.3702]], "relaxed_in": "r²SCAN", "starting_structure": "a calculated one from the Alexandria database"}, "ground_state": {"method": "r²SCAN", "program": "dft", "energy_above_hull_meV_per_atom": 23, "magnetic_order": "none"}, "notes_on_the_results": {"notes": ["The remaining notes are on the crystal's structure and ground state.", "The crystal lies 23 meV per atom above another structure of this formula, one from the Materials Project in space group C2/c."]}, "run_times": {"this_property": ["r²SCAN single point with band energies, 2 runs (7 atoms, 75 k-points): 5 s (bands at 1 k-point) and 9 s (bands at 46 k-points) on 4 vCPUs (AMD EPYC).", "r²SCAN single point with band energies, 5 runs (7 atoms, 75 k-points): from 9 s (bands at 250 k-points) to 17 s (bands at 320 k-points) on 16 vCPUs, summing to 58 s.", "BoltzTraP2, band interpolation and Boltzmann transport (7 atoms, 4 bands, 761 irreducible k-points): 35 s on 4 vCPUs (AMD EPYC).", "Together these used 19 vCPU-minutes."]}}